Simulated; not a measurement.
{"formula": "Er2Mn2O7", "space_group": "Fd-3m", "property": "surface energy and band edges", "of": {"face": "(3 1 1)", "terminations": ["O, with half a plane of O at 0.88 Å, 2 Er (out of Er3Mn) at 1.11 Å, 2 O at 1.35 Å, O at 1.89 Å, half a plane of O at 2.09 Å and O at 2.23 Å beneath it as cut", "half a plane of O, with ErMn (out of Er3Mn) at 0.98 Å, half a plane of O at 1.22 Å, O at 1.75 Å, 2 O at 1.96 Å and ErMn3O2 at 2.46 Å beneath it as cut"]}, "method": {"name": "r²SCAN+U (U = 1.7 eV on Mn) on a slab", "program": "our DFT code"}, "notes": ["The cut isn't flat, but goes round some atoms.", "The cut breaks 17.4 Er–O (2.13 to 2.42 Å) and 8.7 Mn–O (1.91 Å) bonds per nm², for the two new faces together.", "The slab's two sides differ, so its energy and stress are their means, and any pair of numbers is in the order of the terminations.", "With a U, the d or f electrons at a face may have several states, and no other was sought.", "The slab is bare and stoichiometric. A learned potential (PET-OMat) chose its cut.", "The remaining notes are on the crystal's structure and ground state.", "Er is calculated as trivalent, with its 4f electrons held in the core, so their moment and levels are left out. Its PAW file is pslibrary's, regenerated with an added f projector that was set by agreement with VASP.", "In our tests on oxides, the gap in r²SCAN with a U missed measured ones by 0.5 eV on average, and was about as often too wide as too narrow.", "r²SCAN+U can choose the wrong magnetic order, or give one to a crystal that really has none."], "caution": "Some of these results are doubtful; see the notes after them.", "structure": {"origin_choice": 2, "cell": {"a": 9.847}, "sites": [["Er", "16c", 0, 0, 0], ["Mn", "16d", 0.5, 0.5, 0.5], ["O", "8a", 0.125, 0.125, 0.125], ["O", "48f", 0.4202, 0.125, 0.125]], "relaxed_in": "r²SCAN+U (U = 1.7 eV on Mn)", "starting_structure": "a measured one from the Crystallography Open Database", "slab": {"atoms": 132, "thickness_A": 17.8, "surface_cell": {"a": 6.96, "b": 12.06, "gamma": 106.8}}}, "values": {"mean_surface_energy_J_per_m2": null, "ionisation_energy_eV": null, "electron_affinity_eV": null}, "ground_state": {"method": "r²SCAN+U", "program": "our DFT code", "energy_above_hull_meV_per_atom": 0, "magnetic_order_without_4f_moments": "ferromagnetic"}, "notes_on_the_results": {"notes": ["As cut, the slab has an electric field inside, from a polar cut or from charge that passes between its sides, and it wasn't relaxed. Another termination of this face needn't have one. Such a field tilts a slab's levels, and makes its energy depend on its thickness. So its figures are unreliable, and none is given as a value."], "on_the_method": {"known_error": "None applies, since it gives no value."}}, "run_times": {"this_property": ["The learned potential PET-OMat, first guess at the structure, which DFT may not use (22 atoms): 9 s on 4 vCPUs (AMD EPYC).", "The learned potential PET-OMat, screening and relaxations of candidate slabs, 8 runs: from 7 s (at most 96 atoms) to 5.9 min (at most 200 atoms, 4 faces) on 16 vCPUs, summing to 15 min.", "Our DFT code, r²SCAN+U single point, 23 runs (spin-polarised): from 42 s (22 atoms, 170 k-points) to 16 min (198 atoms, 10 k-points, cell with vacuum) on 16 vCPUs, summing to 2.5 h.", "Our DFT code, r²SCAN+U single point, 4 runs (22 atoms, spin-polarised): from 29 s (45 k-points) to 80 s (72 k-points) on 4 vCPUs (Intel Xeon), summing to 3.6 min.", "Our DFT code, r²SCAN+U single point, 7 runs (spin-polarised, cell with vacuum): from 18 min (132 atoms, 40 k-points) to 65 min (198 atoms, 32 k-points) on 32 vCPUs (Intel Xeon), summing to 3.5 h.", "Our DFT code, r²SCAN+U relaxation in a fixed cell, 6 runs (spin-polarised, cell with vacuum): from 3.2 min (88 atoms, 6 k-points, 7 steps) to 16 min (88 atoms, 18 k-points, 5 steps) on 16 vCPUs, summing to 53 min.", "Our DFT code, r²SCAN+U relaxation in a fixed cell, 2 runs (spin-polarised, cell with vacuum): 13 min (198 atoms, 8 k-points, 8 steps) and 21 min (176 atoms, 18 k-points, 7 steps) on 32 vCPUs (Intel Xeon).", "Our DFT code, r²SCAN+U single point with band energies (176 atoms, 32 k-points, bands at 15 k-points, spin-polarised, cell with vacuum): 37 min on 32 vCPUs (Intel Xeon).", "Our DFT code, r²SCAN+U single point with band energies (22 atoms, 3×3×3 k-mesh, bands at 1 k-point, spin-polarised): 12 s on 4 vCPUs (Intel Xeon).", "Our DFT code, r²SCAN+U single point with band energies (198 atoms, 10 k-points, bands at 14 k-points, spin-polarised, cell with vacuum): 23 min on 16 vCPUs (Intel Xeon).", "Our DFT code, HSE06 single point with band energies (22 atoms, 3×3×3 k-mesh, bands at 1 k-point, spin-polarised): 1.8 min on 16 vCPUs (Intel Xeon).", "Our DFT code, HSE06 single point, out of memory (110 atoms, 9 k-points, spin-polarised, cell with vacuum): 2.4 min on 16 vCPUs (Intel Xeon).", "Our DFT code, HSE06 single point, unfinished (88 atoms, 6 k-points, spin-polarised, cell with vacuum): 5.0 h on 32 vCPUs (Intel Xeon).", "Our DFT code, HSE06 single point (132 atoms, 3 k-points, spin-polarised, cell with vacuum): 2.8 h on 32 vCPUs (Intel Xeon).", "Together these used 464 vCPU-hours.", "These runs were for 8 cuts of its faces together."]}}